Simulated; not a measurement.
{"molecule": "Ni(PF3)3", "what": "The cross section and rate for the ionisation of tris(trifluorophosphine)nickel by electrons, with its polarisability, in the gas", "formula": "F9NiP3", "ligands": {"PF3": "trifluorophosphine"}, "about": "Each species is calculated as one molecule in vacuum, in its lowest form found. Molecules are chosen to fill series, and some have never been made.", "series": ["The ions of M(PF3)3, in the gas", "The ions of Ni(CO)₃₋ₙ(PF3)ₙ, in the gas", "The ions of Ni(PF3)ₙ, in the gas"], "method": {"structure": "The lowest form found of the neutral, a singlet, from starts that the learned potential OrbMol-v2 proposed. It was relaxed in ωB97X-D3(BJ), in PySCF.", "cross_section": "The binary-encounter-Bethe (BEB) model of Kim and Rudd (Phys. Rev. A 50, 3954), a formula with no fitted constant, on the binding and kinetic energies of Hartree–Fock orbitals from PySCF 2.15.1. Those are in def2-TZVP. The level with the largest share (95%) of the orbital that ωB97X-D3(BJ)'s ion lacks is moved to ωB97M-V's vertical ionisation energy, as is any that lies above that, and the others keep Hartree–Fock's energies, which are often too deep. The rates depend strongly on those levels, so they're rougher than the peak. It's the total over all the ions that a collision gives, but leaves out excitation followed by autoionisation. Orbitals of like energies are listed together. Atoms beyond Ne have that basis uncontracted, and SBKJC core potentials, after Huo and Kim (Chem. Phys. Lett. 319, 576). Ionisation from those cores is left out.", "on_G₀W₀'s_levels": "The same sum, on ωB97X-D3(BJ)'s orbitals in that basis, with their binding energies from PySCF's G₀W₀ (density-fitted, by analytic continuation), and with no level moved. Each estimates a band of the photoelectron spectrum, without spin–orbit coupling, though beyond about 20 eV a real band often breaks up into satellites. Levels that DFT puts deeper than 40 eV only keep DFT's energies, and are marked so. A level's make-up is Löwdin's, in the free atoms' orbitals.", "dipole_and_polarisability": "ωB97M-V without its VV10 term, in PySCF, with all electrons in x2c-TZVPPall and diffuse functions. The polarisability is the electronic part alone, from the dipole in small static fields."}, "checks_against_measurements": ["On 1 measured peak cross section of a transition metal's compound, BEB on Hartree–Fock's levels is off by 0.30 Å² (2.0%), but that is too few to judge. BEB on G₀W₀'s levels is off by 9.7%.", "The rates, and the cross sections away from the peak, aren't checked.", "On 23 measured first photoelectron bands of transition metals' compounds (mostly closed shells), G₀W₀ is off by a mean of 0.25 eV (2.6%) and at most 0.7 eV, which passes the limit of 5% that was set beforehand. Their deeper levels aren't checked.", "On 16 measured polarisabilities (of hydrides, halides, three metallocenes and OsO4), ωB97M-V is off by a mean of 0.31 Å³ (3.6%), which passes the limit of 6% that was set beforehand, as do its trends. It had no case like this one, so this counts as unchecked."], "doubts": ["Some of these results are doubtful; see the notes after them."], "vertical_ionisation_energy_eV": {"ωB97M-V": 8.66, "PBE0-D3(BJ)": 8.63, "r²SCAN-D4": 9.0, "B2GP-PLYP-D3(BJ)": 10.19}, "Hartree–Fock_orbitals_[binding_eV,kinetic_eV,electrons]": [[10.4, 134.7, 4], [12.0, 195.5, 2, "moved to the ionisation energy"], [12.6, 211.8, 4], [14.6, 88.6, 4], [16.2, 68.1, 2], [18.6, 90.4, 8], [18.9, 88.4, 10], [20.1, 81.8, 12], [21.4, 68.3, 6], [22.0, 75.3, 12], [25.5, 63.2, 6], [44.9, 104.7, 12], [46.4, 92.7, 6], [85.5, 125.5, 6], [131.3, 66.2, 2], [717.1, 1013.4, 18]], "BEB_cross_section_Å²": {"10 eV": 0.0597, "12 eV": 0.287, "15 eV": 0.785, "20 eV": 2.05, "30 eV": 6.88, "50 eV": 13.0, "70 eV": 15.8, "100 eV": 17.4, "200 eV": 16.6, "500 eV": 11.4, "1000 eV": 7.39}, "its_peak": {"eV": 124, "Å²": 17.7}, "BEB_rate_coefficient_for_Maxwellian_electrons_m³_per_s": {"kT = 2 eV": {"value": 1.6e-16, "with_the_methods'_highest_and_lowest_ionisation_energies": [1.1e-16, 1.6e-16]}, "kT = 3 eV": {"value": 1.3e-15, "with_the_methods'_highest_and_lowest_ionisation_energies": [1.1e-15, 1.3e-15]}, "kT = 5 eV": {"value": 9.7e-15, "with_the_methods'_highest_and_lowest_ionisation_energies": [8.9e-15, 9.7e-15]}, "kT = 10 eV": {"value": 6.9e-14, "with_the_methods'_highest_and_lowest_ionisation_energies": [6.7e-14, 6.9e-14]}}, "on_G₀W₀'s_levels": {"G₀W₀_levels_[binding_eV,kinetic_eV,electrons,make-up]": [[8.7, 208.0, 2, "87% Ni 3d"], [8.9, 143.9, 4, "54% Ni 3d"], [9.1, 209.5, 4, "93% Ni 3d"], [12.9, 95.7, 4, "31% F 2p, 30% Ni 3d"], [14.5, 66.8, 2, "50% F 2p"], [16.0, 93.0, 6, "100% F 2p"], [16.5, 89.3, 12, "97% F 2p"], [17.6, 82.0, 12, "98% F 2p"], [18.7, 65.7, 4, "76% F 2p"], [19.0, 57.9, 2, "66% F 2p, 23% P 3p"], [19.6, 76.0, 12, "83% F 2p"], [22.7, 63.0, 6, "57% F 2p, 25% P 3s"], [38.5, 105.4, 12, "88% F 2s"], [39.9, 90.2, 6, "75% F 2s"], [73.6, 125.3, 6, "99% Ni 3p", "DFT's"], [114.5, 66.0, 2, "98% Ni 3s", "DFT's"], [675.2, 1012.8, 18, "100% F 1s", "DFT's"]], "BEB_cross_section_Å²": {"10 eV": 0.24, "12 eV": 0.717, "15 eV": 1.53, "20 eV": 4.0, "30 eV": 10.3, "50 eV": 17.2, "70 eV": 20.3, "100 eV": 21.7, "200 eV": 20.2, "500 eV": 13.6, "1000 eV": 8.76}, "its_peak": {"eV": 114, "Å²": 21.9}, "BEB_rate_coefficient_for_Maxwellian_electrons_m³_per_s": {"kT = 2 eV": 3.6e-16, "kT = 3 eV": 2.5e-15, "kT = 5 eV": 1.7e-14, "kT = 10 eV": 1e-13}, "agreement": "Its first level, at 8.66 eV, is within 1% of ωB97M-V's vertical ionisation energy without its spin–orbit shift. Its peak is 24% above that on Hartree–Fock's levels, and its rate at kT = 3 eV is 102% above theirs."}, "in_ωB97M-V": {"dipole_moment_D": 0.07, "mean_polarisability_Å³": 15.0}, "atoms_in_ωB97X-D3(BJ)_Å": "Ni 0.000 0.000 0.000; F 3.022 0.097 0.979; P 1.525 -0.027 1.423; F 1.498 1.112 2.494; F 1.712 -1.244 2.390; F -2.202 -2.033 -0.988; P -1.710 -1.172 0.222; F -1.809 -2.293 1.312; F -3.045 -0.429 0.557; F -1.064 2.037 -2.179; P 0.163 1.189 -1.704; F 1.238 2.324 -1.825; F 0.481 0.446 -3.043", "notes_on_the_results": {"doubts": ["The double hybrid lies 1.19 eV outside the other functionals' range for the vertical ionisation energy. Either side may be wrong, as where one determinant describes a species badly."]}, "run_times": ["ωB97X-D3(BJ) relaxations of a neutral species, with its vibrations, and its single points in four functionals and with spin–orbit coupling, and its ions at that structure, its Hartree–Fock orbitals and its dipole in small fields, in PySCF (13 atoms): 1,889 s on 16 vCPUs (AMD EPYC).", "ωB97X-D3(BJ) single points of a neutral and its cation, with the neutral's Hartree–Fock orbitals and G0W0 levels, in PySCF (13 atoms): 592 s on 16 vCPUs (Intel Xeon)."]}